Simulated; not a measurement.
{"formula": "Sn2SeS", "space_group": "P2_1/m", "property": "large polarons", "method": {"name": "r²SCAN+rVV10, by Fröhlich's model and Feynman's solution of it, from the band masses, the Born charges and the vibrations at Γ, with the response to a field in r²SCAN", "program": "dft", "known_error": "In our tests on six simple semiconductors and halides, the electrons' coupling lay within 20% of the value that follows from measurements in five (listed by Devreese, arXiv:cond-mat/0004497) and was half of it in CuCl (whose measured phonon we took from memory), and holes, edges of d or f bands and compounds of Pb, Bi or Po weren't tested."}, "notes": ["Spin–orbit coupling is left out. Where an edge is made of the levels of Sn or Se, other than s levels, it can change that carrier's mass severalfold, and the other values change with the mass.", "Masses are in electron masses, at the polar phonons' energy from each band edge, and α is the Fröhlich coupling. The model leaves out short-range forces, which can trap a carrier whatever its α.", "Here k is in the reciprocal vectors of the cell that is given."], "caution": "Some of these results are doubtful; see the notes after them.", "values": {"electron_frohlich_coupling": 0.479, "electron_polaron_binding_meV": 13, "electron_polaron_mass_m_e": 0.31, "hole_frohlich_coupling": 0.565, "hole_polaron_binding_meV": 15, "hole_polaron_mass_m_e": 0.4, "mean_longitudinal_polar_phonon_meV": 26}, "structure": {"cell": {"a": 4.536, "b": 4.039, "c": 11.308, "beta": 90.18}, "sites": [["Sn", "2e", 0.1095, 0.25, 0.3748], ["Sn", "2e", 0.3598, 0.25, 0.8895], ["Se", "2e", 0.4822, 0.25, 0.6506], ["S", "2e", 0.011, 0.25, 0.1445]], "relaxed_in": "r²SCAN+rVV10", "starting_structure": "a calculated one from the Open Quantum Materials Database"}, "ground_state": {"method": "r²SCAN+rVV10", "program": "dft", "energy_above_hull_meV_per_atom": 4, "magnetic_order": "none"}, "notes_on_the_results": {"notes": ["ε∞ is 13.85 and ε₀ is 29.3, and 1/ε∞ − 1/ε₀, as a mean over directions, is 0.0378. The longitudinal polar modes that screen most lie between 19 and 33 meV.", "Electrons, at a point near k = (0, 0.33, 0): the conductivity mass is 0.28, and α uses ⟨√m⟩² = 0.31. Summed over the polar modes, α is 0.48, and with a mean phonon of 27 meV the length √(ħ/2mω) is 21.6 Å. The polaron is bound by 12.8 meV, and its mass is 0.31. With the band's anisotropy, the coupling is taken to add to the polaron's mass as α = 0.54 would in a round band. By direction and band, the masses run from about 0.20 to 0.73 or more, so one mass stands for them only roughly.", "Holes, at the zone-boundary point k = (0.5, 0, −0.5): the conductivity mass is 0.36, and α uses ⟨√m⟩² = 0.43. Summed over the polar modes, α is 0.57, and with a mean phonon of 27 meV the length √(ħ/2mω) is 18.3 Å. The polaron is bound by 15.1 meV, and its mass is 0.40. With the band's anisotropy, the coupling is taken to add to the polaron's mass as α = 0.70 would in a round band. By direction and band, the masses run from about 0.19 to 1.6 or more, so one mass stands for them only roughly.", "With so narrow a calculated gap, ε∞ and a light band's mass can be far off, and the polarons' values with them.", "The remaining notes are on the crystal's structure and ground state.", "At its size, the gap in r²SCAN+rVV10 is typically 20 to 40% too narrow, by our tests, and can be under half the real one."]}, "run_times": {"this_property": ["r²SCAN+rVV10 finite-difference Γ-point phonons with their ground state (8 atoms, 100 k-points): 47 s on 16 vCPUs (AMD EPYC).", "r²SCAN DFPT permittivity and Born charges with their ground state (8 atoms, 100 k-points, 440-point k-mesh for the density and further k-points of its own for the field's response): 2.5 min on 16 vCPUs (AMD EPYC).", "r²SCAN+rVV10 single point with band energies, 2 runs (8 atoms, 100 k-points): 7 s (bands at 105 k-points) and 9 s (bands at 197 k-points) on 16 vCPUs (AMD EPYC).", "r²SCAN+rVV10 single point with band energies, 2 runs (8 atoms, 100 k-points): 11 s (bands at 1 k-point) and 12 s (bands at 20 k-points) on 4 vCPUs (AMD EPYC).", "Together these used 58 vCPU-minutes."]}}